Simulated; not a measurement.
{"formula": "ZnGa2Te3Se", "space_group": "P1", "property": "Bader charges", "method": {"name": "r²SCAN+rVV10, with Bader's analysis of the density", "program": "our DFT code", "known_error": "In our tests on over 100 crystals, our DFT code's and VASP's mean charges of an element differed by 0.01 e in the median, and by about 0.3 e at most, in perchlorates, where our DFT code's match a calculation with all the electrons."}, "notes": ["A Bader charge is not an oxidation state: in a salt it's usually smaller, and in an alloy it also counts how the atoms share the space.", "Our own script averages the atoms' charges, and gives any maximum of the density on a bond between two like atoms of a non-metal or metalloid to those atoms.", "The values leave out spin–orbit coupling.", "The remaining notes are on the crystal's structure and ground state.", "The gap in r²SCAN+rVV10 is typically 20 to 30% too narrow, by our tests.", "With spin–orbit coupling a gap in r²SCAN+rVV10 is usually too narrow, so it needn't be nearer the real one than the gap without."], "structure": {"cell": {"a": 5.868, "b": 5.879, "c": 7.085, "alpha": 114.37, "beta": 113.48, "gamma": 90.86}, "sites": [["Zn", "1a", 0, 0, 0], ["Ga", "1a", 0.5206, 0.5226, 0.0012], ["Ga", "1a", 0.7549, 0.2819, 0.5158], ["Te", "1a", 0.1411, 0.121, 0.735], ["Te", "1a", 0.3788, 0.88, 0.2753], ["Te", "1a", 0.9136, 0.4189, 0.2733], ["Se", "1a", 0.6231, 0.6417, 0.7478]], "relaxed_in": "r²SCAN+rVV10", "starting_structure": "a calculated one from the Open Quantum Materials Database"}, "values": {"mean_charges_e": {"Zn": 0.63, "Ga": 0.78, "Te": -0.48, "Se": -0.75}, "mean_basin_volumes_Å3": {"Zn": 16.5, "Ga": 17.1, "Te": 38.7, "Se": 32.6}}, "ground_state": {"method": "r²SCAN+rVV10", "program": "our DFT code", "energy_above_hull_meV_per_atom": 12, "magnetic_order": "none"}, "run_times": {"this_property": ["Our DFT code, r²SCAN+rVV10 single point with Bader charges (7 atoms, 240 k-points): 23 s on 16 vCPUs (AMD EPYC)."]}}